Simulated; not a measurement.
{"formula": "Sc5Ni4Si6", "space_group": "Immm", "property": "plasma frequency and Fermi velocity", "method": {"name": "r²SCAN", "program": "The DFT code and BoltzTraP2 26.3.1", "known_error": "In our tests on 28 metals, its plasma frequencies missed the measured ones by 13% in the median and were mostly too high, most of all in the magnets Fe and FeSn, at 1.7 and 2.6 times the measured."}, "notes": ["BoltzTraP2 interpolated the bands from 457 irreducible k-points. The sums over the Fermi surface are at 300 K, without spin–orbit coupling. The plasma frequency is Drude's, unscreened. All electrons are taken to have one mean free path λ, which isn't calculated. Correlations that make electrons heavier are left out."], "values": {"plasma_frequency_eV": 1.96, "rms_fermi_velocity_1e5_m_per_s": 2.86, "resistivity_times_mean_free_path_1e-16_ohm_m2": 41.6, "lowest_plasma_frequency_eV": 1.28, "highest_plasma_frequency_eV": 2.65, "resistivity_times_mean_free_path_along_best_axis_1e-16_ohm_m2": 25.1, "resistivity_times_mean_free_path_along_worst_axis_1e-16_ohm_m2": 79.7}, "structure": {"cell": {"a": 3.896, "b": 8.999, "c": 13.028}, "sites": [["Sc", "2a", 0, 0, 0], ["Sc", "4h", 0, 0.1735, 0.5], ["Sc", "4i", 0, 0, 0.2738], ["Ni", "8l", 0, 0.2677, 0.1721], ["Si", "4j", 0.5, 0, 0.4091], ["Si", "8l", 0, 0.366, 0.345]], "relaxed_in": "r²SCAN", "starting_structure": "a calculated one, made by putting other elements into a structure from the Materials Project or the Crystallography Open Database and relaxing it with the learned potential PET-OMat"}, "ground_state": {"method": "r²SCAN", "program": "dft", "energy_above_hull_meV_per_atom": 5, "magnetic_order": "none"}, "notes_on_the_results": {"notes": ["The plasma frequency is 2.65 eV along a, 1.70 along b and 1.28 along c, with a root mean square of 1.96. On their own k-mesh, these sums have 0.27 states per eV and atom at the Fermi level.", "The resistivity times λ is 25.1 × 10⁻¹⁶ Ω m² along a, 50.6 along b and 79.7 along c, with a harmonic mean of 41.6."]}, "run_times": {"this_property": ["r²SCAN single point with band energies, 5 runs (15 atoms, 225 k-points): from 19 s (bands at 188 k-points) to 36 s (bands at 457 k-points) on 16 vCPUs, summing to 2.3 min.", "BoltzTraP2, band interpolation and Boltzmann transport, 3 runs (15 atoms, 7 bands): from 4 s (76 irreducible k-points) to 5 s (457 irreducible k-points) on 4 vCPUs (AMD EPYC), summing to 13 s.", "Together these used 38 vCPU-minutes."]}}